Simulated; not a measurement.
{"formula": "La2ScMgO", "space_group": "P4/mmm", "property": "pair of antisites", "of": {"defect": "Mg and Sc on each other's sites", "charge": 0}, "method": {"name": "r²SCAN supercell, relaxed in a fixed cell", "program": "dft", "known_error": "It wasn't checked against measurement; in our tests larger cells changed it by up to 0.52 eV, and may change it by more where the two atoms aren't neighbours or leave their sites."}, "notes": ["Two nearby atoms of unlike elements, from among La, Mg and Sc, were exchanged in a supercell of 60 atoms that repeats every 10.8 Å, and all atoms were relaxed in the fixed cell."], "values": {"energy_to_exchange_two_nearby_atoms_eV": 0.72}, "structure": {"cell": {"a": 5.402, "c": 4.175}, "sites": [["La", "2e", 0, 0.5, 0.5], ["Sc", "1a", 0, 0, 0], ["Mg", "1c", 0.5, 0.5, 0], ["O", "1b", 0, 0, 0.5]], "relaxed_in": "r²SCAN", "starting_structure": "a calculated one from the Alexandria database"}, "ground_state": {"method": "r²SCAN", "program": "dft", "energy_above_hull_meV_per_atom": 20, "magnetic_order": "none"}, "notes_on_the_results": {"notes": ["The cheapest pair is Mg–Sc (3.82 Å), whose exchange takes 0.72 eV.", "The mean distance to the atoms that were nearest to each site goes from 3.55 to 3.52 Å with Sc on Mg's site (8 La, 1 Mg and 3 Sc, which end at 3.39 to 3.86 Å) and from 2.09 to 2.15 Å with Mg on Sc's site (2 O).", "A learned potential (PET-OMat) gave DFT its first guesses, and found no other low minimum by pushing the atoms around this pair, leaving aside any in which it goes back. Also relaxed: La–Sc (3.41 Å) from a pushed guess, 0.57 eV higher; La–Sc (3.41 Å) from its first guess, 0.66 eV higher; La–Mg (3.41 Å), 0.85 eV higher. That comparison is only on the relaxation's coarser k-points."]}, "run_times": {"this_property": ["The learned potential PET-OMat, relaxations of a supercell with an antisite pair (60 atoms, 3 defect positions): 46 s on 16 vCPUs (AMD EPYC).", "r²SCAN relaxation in a fixed cell, 5 runs (60 atoms, 3×3×3 k-mesh): from 42 s (4 steps) to 4.6 min (5 steps) on 16 vCPUs, summing to 12 min.", "r²SCAN single point, 9 runs (60 atoms): from 2.0 min to 15 min (both of those: 3×3×3 k-mesh, spin-polarised) on 16 vCPUs, summing to 80 min.", "r²SCAN single point, 2 runs (5 atoms): 13 s (324 k-points) and 23 s (1,152 k-points) on 4 vCPUs (Intel Xeon).", "Together these used 25 vCPU-hours.", "Its runs, timed or not, include those on the perfect crystal."]}}